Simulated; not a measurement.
{"formula": "Mn5Pd4Pt", "space_group": "Pmmm", "property": "altermagnetism and spin splitting", "method": {"name": "r²SCAN", "program": "dft", "known_error": "Its classing of a given order agreed with a second analysis for all 137 antiferromagnets in our tests, so it is as sure as the calculated order and structure."}, "notes": ["The values leave out spin–orbit coupling.", "The remaining notes are on the crystal's structure and ground state.", "r²SCAN can give a metal moments that are too large, or that the real one lacks, and can choose the wrong order.", "r²SCAN's large moments on Mn made several metals' volumes over 5% too large in our tests."], "values": {"is_altermagnet": false, "largest_spin_moment_within_a_sphere_μB": 4.12}, "structure": {"cell": {"a": 2.842, "b": 3.633, "c": 14.227}, "sites": [["Mn", "1a", 0, 0, 0], ["Mn", "2q", 0, 0, 0.2], ["Mn", "2q", 0, 0, 0.4006], ["Pd", "2t", 0.5, 0.5, 0.1], ["Pd", "2t", 0.5, 0.5, 0.2995], ["Pt", "1h", 0.5, 0.5, 0.5]], "relaxed_in": "r²SCAN", "starting_structure": "a calculated one from the Alexandria database"}, "ground_state": {"method": "r²SCAN", "program": "dft", "energy_above_hull_meV_per_atom": 0, "magnetic_order": "antiferromagnetic"}, "notes_on_the_results": {"notes": ["In the calculated order, spins are opposed in all of the Mn3–Mn3 pairs at 2.84 Å and in all of the Mn1–Mn1 pairs at 2.84 Å. An element's sites are numbered as they come in the structure. The real crystal's pattern can be another.", "It isn't an altermagnet, since a translation takes one spin's atoms to the other's, which makes the two spins' bands the same at every k-point. None of the orders that were searched is one.", "The remaining notes are on the crystal's structure and ground state.", "The crystal's relaxation began in space group P4/mmm with 10 atoms in the primitive cell, and didn't keep that symmetry."]}}